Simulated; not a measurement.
{"material": "amorphous SiO₂/largely crystalline HfO₂ with an oxide layer of 75% Te and 25% La", "family": "dipole layers between amorphous silica and largely crystalline hafnia", "design": {"dopant": "Te", "codopant": "La", "share": 25}, "added_cations_1e14_per_cm2": {"La": 1.81, "Te": 5.44}, "method": "Learned potentials made this structure. NEP89 quenched the two films, and PET-MAD relaxed them, and then, with every mass set to 25 u, melted the middle of the stack at 5000 K, held it at 3200 K for 4.5 ps, cooled it to 1400 K in 9 ps and then to 100 K, and relaxed it. r²SCAN at 500 eV (PAW, Γ point, dipole correction) then relaxed it for up to 12 steps, towards 0.12 eV/Å. Atoms tagged 0 stayed where the potentials put them, and those tagged 2 moved as one body. The undoped stacks' and crystalline oxides' values were calculated beforehand in the DFT code, with the same PAW files. A threshold shift is the vacuum step of a blank, which is the same stack with a layer of HfO₂, less this stack's.", "check_against_measurements": "This method missed its check: for six elements, differences between mean shifts were 0.32 V off, where 0.25 was allowed and predicting no change gives 0.44. That supports a large change's direction, and not its size. The other quantities are unchecked. No measured shift was compared for Te.", "limits": "There is no silicon channel, gate metal or fixed charge, and the layer was put at the interface by hand. The potentials have no explicit long-range electrostatics. PET-MAD's energies favour large dipoles more than r²SCAN's do, so it probably exaggerates differences between layers. The slab's free faces can set its gap. The melt's height is fixed by an assumed volume for each oxide, which the added thickness mostly repeats.", "note": "This is one small glass. Its step scatters from glass to glass by 0.6 to 1.2 V, depending on the layer, so only the mean of many is a prediction. A state's shares are as the DFT code divides it among the atoms, and another division would give other shares.", "zero_of_the_shifts": "The blank only adds HfO₂ to HfO₂, which should shift nothing, yet its vacuum step lies 0.26 ± 0.05 V from that of the stack with no layer, for an unknown cause. So the zero of these shifts is unsure by about that much, and those from the blank were mostly more negative than the measured ones.", "threshold_shift_of_all_cells_V": {"mean": -0.716, "standard_error": 0.081, "cells": 128, "mean_from_the_stack_with_no_layer": -0.451}, "r2SCAN": {"vacuum_step_hafnia_less_silica_eV": -1.189, "slab_gap_eV": 4.072, "highest_filled_state_shares": {"O": 0.82, "Si": 0.01, "Hf": 0.01, "Te": 0.15, "La": 0.01}, "lowest_empty_state_shares": {"O": 0.47, "Si": 0.02, "Hf": 0.05, "Te": 0.43, "La": 0.03}, "threshold_shift_V": 0.273, "largest_force_left_eV_per_angstrom": 0.104, "dopants": {"La": {"effective_coordination_number": 5.24, "oxygen_bond_angstrom": 2.412, "share_of_its_oxygens_on_Si": 0.55, "share_of_its_oxygens_on_Hf": 0.27}, "Te": {"effective_coordination_number": 3.16, "oxygen_bond_angstrom": 1.911, "share_of_its_oxygens_on_Si": 0.35, "share_of_its_oxygens_on_Hf": 0.55}}, "Si_O_Si_bridges": 42, "oxygens_on_one_Si": 13, "O_O_bonds": 0}, "structure_from_the_learned_potentials": {"cell_angstrom": [10.5, 10.5, 30.0], "elements": "O O O O O O O O O O Si O O Si O Si O Si Si Si O O Si O Si Si O O O O O O O O O Si Si Si Si O O O O Si Si Si Si O O O O O O Si O Si Si Si O Si Si O O O Si O O O O O O O O O Hf O O Hf O O O O Hf Hf O Hf Hf O O O O O O O Hf Hf Hf O O O Hf O O O O Hf O O O O O Hf Hf O O O O Hf O O O Hf Hf O O Hf Hf O O O Hf O Hf O O Hf Hf O Hf O Hf O O O Te O O O O O O Te O La Te Te O La O Te O O O O O O Te", "tags": "11111101011001100110110011000111111010000000110010101101010001010100000021221212222211112112111112211221111222121222221121212211222221111121221111111111111111111111111", "positions_angstrom": [[3.573, 4.729, 12.726], [8.504, 4.754, 14.653], [9.855, 10.193, 10.954], [1.621, 0.253, 9.699], [10.372, 4.659, 10.595], [10.135, 2.215, 11.009], [4.453, 9.65, 6.812], [0.692, 0.847, 13.005], [8.537, 1.467, 6.363], [1.374, 6.392, 17.621], [4.838, 5.047, 11.801], [7.376, 3.233, 5.05], [0.946, 4.693, 7.052], [3.019, 3.143, 12.837], [5.58, 0.112, 10.583], [6.876, 3.673, 8.973], [5.668, 2.308, 6.575], [7.72, 0.789, 14.34], [1.316, 10.415, 16.959], [7.638, 4.477, 6.091], [7.674, 4.533, 10.052], [6.985, 2.103, 9.418], [7.037, 1.801, 5.835], [3.736, 7.984, 8.871], [0.934, 1.659, 14.421], [0.094, 10.337, 9.496], [4.227, 7.091, 6.464], [0.634, 2.072, 6.643], [2.06, 8.692, 6.945], [7.564, 8.452, 15.676], [5.525, 3.582, 11.45], [4.249, 5.869, 10.505], [8.631, 0.822, 12.962], [7.014, 2.256, 14.363], [7.487, 8.001, 12.951], [10.15, 5.696, 7.075], [6.76, 8.564, 14.312], [1.544, 3.213, 7.381], [5.978, 0.838, 9.222], [6.539, 0.26, 5.458], [0.088, 8.867, 8.777], [5.784, 6.479, 8.44], [7.687, 3.846, 7.589], [4.573, 2.698, 7.701], [7.037, 7.072, 11.71], [4.914, 7.054, 9.646], [0.469, 8.68, 7.195], [9.09, 5.178, 5.95], [5.985, 7.8, 10.641], [5.279, 3.87, 8.615], [8.298, 0.571, 15.817], [10.352, 9.984, 6.42], [10.28, 10.406, 17.445], [9.912, 0.948, 11.997], [9.738, 0.863, 8.55], [0.785, 3.275, 10.466], [5.798, 6.813, 6.833], [9.038, 5.413, 10.061], [4.536, 1.378, 8.657], [9.944, 0.983, 6.949], [3.575, 8.362, 7.282], [8.478, 6.648, 10.997], [6.461, 5.6, 6.004], [6.269, 4.706, 16.496], [6.073, 9.755, 6.675], [3.654, 1.718, 12.057], [9.519, 5.755, 8.569], [6.605, 8.215, 6.523], [3.15, 3.108, 7.04], [6.627, 10.364, 8.09], [1.504, 2.949, 8.969], [10.481, 7.232, 6.678], [4.694, 1.431, 23.133], [4.48, 2.85, 13.949], [1.192, 8.152, 24.522], [1.189, 9.406, 22.939], [1.929, 8.881, 16.776], [6.44, 5.567, 23.422], [4.291, 7.79, 17.25], [1.194, 6.68, 23.135], [6.44, 4.193, 24.892], [8.188, 9.408, 22.939], [9.941, 5.569, 23.422], [4.693, 2.9, 24.524], [9.837, 7.691, 16.933], [0.828, 7.048, 15.701], [8.084, 9.164, 20.579], [8.95, 5.223, 18.957], [8.191, 6.683, 23.132], [2.272, 0.779, 17.92], [6.769, 3.048, 20.509], [1.194, 4.155, 22.942], [3.396, 7.859, 20.411], [6.476, 0.193, 21.254], [8.566, 9.345, 17.167], [1.337, 8.322, 21.079], [2.969, 1.154, 19.718], [2.943, 1.753, 24.95], [2.941, 4.194, 24.901], [9.884, 8.076, 20.874], [4.916, 4.217, 20.774], [9.937, 1.754, 24.95], [2.943, 7.004, 24.95], [6.495, 5.397, 21.296], [6.129, 5.88, 12.332], [2.646, 7.614, 18.47], [4.481, 2.326, 20.204], [6.441, 9.444, 24.898], [8.192, 1.436, 23.124], [4.692, 6.683, 23.131], [4.684, 10.455, 19.295], [9.939, 0.318, 23.423], [1.194, 4.479, 20.857], [6.44, 7.002, 24.949], [9.941, 7.004, 24.948], [4.697, 9.407, 22.937], [4.688, 4.155, 22.941], [2.941, 0.318, 23.422], [2.802, 10.413, 21.29], [9.523, 0.32, 21.024], [1.19, 1.431, 23.139], [4.854, 9.188, 20.859], [4.693, 8.152, 24.522], [1.285, 6.437, 20.055], [2.942, 9.445, 24.891], [8.191, 2.902, 24.518], [6.338, 1.351, 19.471], [8.461, 2.212, 18.756], [8.191, 4.16, 22.936], [6.446, 1.751, 24.947], [8.19, 8.152, 24.523], [9.94, 4.196, 24.894], [6.444, 0.315, 23.422], [3.069, 5.053, 21.348], [7.564, 10.319, 18.821], [8.242, 4.43, 20.692], [10.013, 6.88, 18.853], [8.429, 8.111, 18.854], [1.191, 2.904, 24.526], [6.44, 8.106, 20.797], [2.942, 5.566, 23.427], [9.936, 9.445, 24.895], [4.644, 4.818, 18.845], [9.916, 5.411, 21.416], [3.862, 8.522, 15.544], [9.907, 3.059, 20.812], [1.844, 2.852, 19.921], [1.991, 2.84, 14.074], [0.413, 6.457, 13.595], [1.481, 0.642, 15.509], [10.113, 2.507, 14.885], [4.768, 3.897, 17.177], [2.78, 7.107, 15.03], [8.072, 3.197, 16.392], [10.207, 4.448, 14.002], [10.023, 1.563, 19.636], [5.313, 7.833, 14.435], [3.32, 10.145, 10.937], [6.553, 10.175, 14.01], [5.594, 2.059, 12.679], [0.303, 8.788, 14.535], [1.914, 3.356, 11.568], [5.82, 2.353, 17.69], [0.501, 5.011, 15.614], [2.077, 8.593, 12.246], [1.321, 8.936, 19.237], [0.314, 8.202, 12.756]]}, "structure_after_r2SCAN": {"cell_angstrom": [10.5, 10.5, 30.0], "elements": "O O O O O O O O O O Si O O Si O Si O Si Si Si O O Si O Si Si O O O O O O O O O Si Si Si Si O O O O Si Si Si Si O O O O O O Si O Si Si Si O Si Si O O O Si O O O O O O O O O Hf O O Hf O O O O Hf Hf O Hf Hf O O O O O O O Hf Hf Hf O O O Hf O O O O Hf O O O O O Hf Hf O O O O Hf O O O Hf Hf O O Hf Hf O O O Hf O Hf O O Hf Hf O Hf O Hf O O O Te O O O O O O Te O La Te Te O La O Te O O O O O O Te", "tags": "11111101011001100110110011000111111010000000110010101101010001010100000021221212222211112112111112211221111222121222221121212211222221111121221111111111111111111111111", "positions_angstrom": [[3.671, 4.801, 12.735], [8.677, 4.835, 14.234], [9.922, 10.222, 10.954], [1.641, 0.276, 9.624], [10.414, 4.7, 10.604], [10.199, 2.263, 11.001], [4.453, 9.65, 6.812], [0.836, 0.9, 12.917], [8.537, 1.467, 6.363], [1.683, 6.483, 17.457], [4.94, 5.147, 11.82], [7.376, 3.233, 5.05], [0.946, 4.693, 7.052], [3.141, 3.221, 12.796], [5.604, 0.1, 10.574], [6.876, 3.673, 8.973], [5.668, 2.308, 6.575], [7.856, 0.899, 14.345], [1.6, 10.486, 16.831], [7.638, 4.477, 6.091], [7.709, 4.52, 10.043], [6.98, 2.105, 9.417], [7.037, 1.801, 5.835], [3.736, 7.984, 8.871], [1.082, 1.711, 14.333], [0.119, 10.344, 9.474], [4.227, 7.091, 6.464], [0.634, 2.072, 6.643], [2.06, 8.692, 6.945], [7.865, 8.521, 15.551], [5.656, 3.697, 11.482], [4.308, 5.926, 10.526], [8.754, 0.877, 12.963], [7.155, 2.37, 14.323], [7.632, 8.151, 12.832], [10.15, 5.696, 7.075], [6.98, 8.658, 14.245], [1.544, 3.213, 7.381], [5.978, 0.838, 9.222], [6.539, 0.26, 5.458], [0.088, 8.867, 8.777], [5.784, 6.479, 8.44], [7.687, 3.846, 7.589], [4.573, 2.698, 7.701], [7.111, 7.173, 11.661], [4.944, 7.104, 9.642], [0.469, 8.68, 7.195], [9.09, 5.178, 5.95], [6.052, 7.86, 10.581], [5.279, 3.87, 8.615], [8.473, 0.708, 15.804], [10.352, 9.984, 6.42], [10.572, 10.494, 17.326], [10.008, 0.986, 11.975], [9.738, 0.863, 8.55], [0.84, 3.324, 10.463], [5.798, 6.813, 6.833], [9.058, 5.414, 10.058], [4.536, 1.378, 8.657], [9.944, 0.983, 6.949], [3.575, 8.362, 7.282], [8.52, 6.673, 10.953], [6.461, 5.6, 6.004], [6.564, 4.99, 16.253], [6.073, 9.755, 6.675], [3.79, 1.834, 12.035], [9.519, 5.755, 8.569], [6.605, 8.215, 6.523], [3.15, 3.108, 7.04], [6.627, 10.364, 8.09], [1.504, 2.949, 8.969], [10.481, 7.232, 6.678], [5.125, 1.668, 22.905], [4.624, 2.941, 13.951], [1.623, 8.389, 24.294], [1.62, 9.643, 22.711], [2.203, 8.962, 16.609], [6.872, 5.804, 23.194], [4.575, 7.97, 17.066], [1.625, 6.917, 22.907], [6.871, 4.43, 24.664], [8.619, 9.645, 22.712], [10.372, 5.806, 23.194], [5.125, 3.137, 24.296], [10.144, 7.802, 16.809], [1.064, 7.078, 15.559], [8.468, 9.365, 20.411], [9.298, 5.346, 18.731], [8.622, 6.92, 22.904], [2.579, 0.887, 17.733], [7.124, 3.213, 20.445], [1.626, 4.391, 22.714], [3.774, 8.086, 20.213], [6.877, 0.421, 21.048], [8.855, 9.461, 17.035], [1.707, 8.505, 20.893], [3.388, 1.363, 19.464], [3.374, 1.99, 24.722], [3.372, 4.43, 24.673], [10.267, 8.265, 20.706], [5.333, 4.445, 20.56], [10.368, 1.991, 24.722], [3.374, 7.241, 24.722], [6.936, 5.608, 21.057], [6.2, 6.019, 12.343], [2.97, 7.724, 18.303], [4.87, 2.596, 19.88], [6.872, 9.681, 24.67], [8.623, 1.673, 22.896], [5.123, 6.919, 22.903], [5.108, 10.686, 19.058], [10.37, 0.555, 23.195], [1.611, 4.66, 20.634], [6.871, 7.238, 24.721], [10.372, 7.241, 24.72], [5.129, 9.644, 22.709], [5.12, 4.392, 22.713], [3.372, 0.555, 23.194], [3.265, 10.689, 21.069], [9.963, 0.525, 20.809], [1.622, 1.668, 22.911], [5.233, 9.418, 20.637], [5.124, 8.389, 24.294], [1.684, 6.629, 19.864], [3.373, 9.682, 24.663], [8.623, 3.139, 24.29], [6.746, 1.581, 19.284], [8.807, 2.475, 18.66], [8.623, 4.397, 22.708], [6.877, 1.988, 24.719], [8.622, 8.389, 24.295], [10.371, 4.432, 24.666], [6.875, 0.552, 23.194], [3.479, 5.247, 21.124], [7.975, 10.516, 18.679], [8.645, 4.557, 20.493], [10.338, 7.021, 18.72], [8.745, 8.236, 18.725], [1.623, 3.14, 24.298], [6.814, 8.336, 20.644], [3.374, 5.802, 23.199], [10.368, 9.682, 24.667], [5.053, 5.112, 18.638], [10.318, 5.611, 21.166], [4.07, 8.625, 15.362], [10.347, 3.219, 20.645], [2.23, 3.026, 19.69], [2.134, 2.907, 14.036], [0.756, 6.417, 13.41], [1.687, 0.665, 15.354], [10.268, 2.562, 14.78], [5.131, 4.148, 17.001], [3.02, 7.169, 14.911], [8.387, 3.499, 16.225], [10.427, 4.506, 13.801], [10.406, 1.767, 19.423], [5.558, 7.891, 14.386], [3.345, 10.29, 10.913], [6.692, 10.272, 14.046], [5.736, 2.17, 12.687], [0.435, 8.747, 14.343], [2.007, 3.428, 11.53], [6.262, 2.673, 17.518], [0.491, 5.085, 15.517], [2.238, 8.61, 12.138], [1.682, 9.099, 19.048], [0.499, 8.133, 12.584]]}, "run_times": ["melt and quench of 2 cells with the learned potential PET-MAD, 64 runs (167 atoms): 2,096 to 5,328 s each on 4 vCPUs (AMD EPYC, Intel Xeon).", "r²SCAN relaxation, 128 runs (167 atoms): 142 to 1,165 s each on 16 vCPUs (AMD EPYC, Intel Xeon).", "HSE06 single point, 4 runs (167 atoms): 651 to 1,505 s each on 16 vCPUs (AMD EPYC, Intel Xeon)."]}